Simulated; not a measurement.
{"formula": "Cr2MoO8", "space_group": "Cm", "property": "band gap", "method": {"name": "HSE06, without phonons or spin–orbit coupling", "program": "dft", "known_error": "In our tests on 44 magnetic insulators of 3d metals, HSE06 missed the measured gap, mostly an edge of absorption, by 0.7 eV on average, and was usually too wide."}, "notes": ["Whether the gap is direct is judged in the zone of the magnetic cell, which is twice as large as the crystal's primitive cell and folds its bands.", "Excitations within a partly filled d shell can absorb light far below this gap.", "The remaining notes are on the crystal's structure and ground state.", "r²SCAN+U+rVV10 can choose the wrong magnetic order, or give one to a crystal that really has none."], "values": {"band_gap_eV": 2.71, "gap_type": "indirect", "least_direct_gap_eV": 2.76, "sizes_of_the_largest_moments_within_atomic_spheres_μB": {"Cr": 0.81, "O": 0.16}}, "structure": {"cell": {"a": 18.214, "b": 3.637, "c": 4.377, "beta": 91.38}, "sites": [["Cr", "2a", 0, 0, 0], ["Cr", "2a", 0.3846, 0, 0.753], ["Mo", "2a", 0.1914, 0, 0.7926], ["O", "2a", 0.0028, 0, 0.3536], ["O", "2a", 0.0897, 0, 0.8667], ["O", "2a", 0.1907, 0, 0.407], ["O", "2a", 0.294, 0, 0.8784], ["O", "2a", 0.3827, 0, 0.3996], ["O", "2a", 0.4835, 0, 0.8944], ["O", "2a", 0.6919, 0, 0.9004], ["O", "2a", 0.901, 0, 0.8605]], "relaxed_in": "r²SCAN+U+rVV10 (U = 1 eV on Cr and 2.7 eV on Mo)", "starting_structure": "a calculated one from the Alexandria database"}, "ground_state": {"method": "r²SCAN+U+rVV10", "program": "dft", "energy_above_hull_meV_per_atom": 97, "band_gap_eV": 1.36, "magnetic_order": "antiferromagnetic"}, "run_times": {"this_property": ["HSE06 single point with band energies (22 atoms, 30 k-points, bands at 11 k-points, spin-polarised): 94 s on 16 vCPUs (AMD EPYC)."]}}